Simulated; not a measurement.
{"film": "amorphous In–Zn oxide (In:Zn = 1:5)", "defect": "two H in an oxygen vacancy", "method": "Plane-wave PAW DFT in VASP 6.6.1, with the potentials In_d, Ga_d_GW, Zn, O and H, at 450 eV, in a periodic amorphous cell of about 72 metal atoms, made self-consistent at the one k-point (¼, ¼, ¼). Each run begins with a rough one in PBEsol, which in a charged cell gives a BRMIX warning, as it starts from neutral atoms. Every run is a single point at a structure that r²SCAN relaxed in our DFT code, in a cell that a learned potential had quenched. A defect's structure is a minimum from a search about one site. It needn't be the lowest there, nor its charge the stable one. The cell has one defect for about 100 O, and a uniform background cancels any charge. Its O are matched to the perfect film's by the least movement, which also names any vacant site, and a distance from the defect is from the nearest of that site and its H. r²SCAN and LAK are meta-GGAs, and HSE06 is a screened hybrid. A shift is a core electron's binding energy, as XPS sees it, less its element's mean in the perfect cell. An initial-state shift has no hole, and is that of the depth of r²SCAN's 1s level, for the metals too. A shift with the hole comes from the cost in total energy of taking an electron from one atom's O 1s, In 3d, Ga 2p or Zn 2p shell and out of the cell, while the valence electrons relax, without spin, and the atoms and the other core electrons are held. That cost less the 1s level's depth is set against its mean over eight O, or two atoms of that metal, drawn at random from the perfect cell, and the difference is added to the initial-state shift. A defect's cell is aligned with the perfect one on the levels of the half of the atoms that lie furthest from the defect. The atoms described are any hydroxyl's O, the nearest metal to any H on metal and, where electrons are trapped, the nearby metal or pair of metals whose spheres gain most s electrons in r²SCAN. Beside an H, those must also match the metals that hold the electrons in our DFT code. If that leaves no O or no metal, the most changed one is added, which is that within 4 Å whose 1s level the defect moves most, up or down. In, Ga and Zn count as bonded to O within 2.65, 2.35 and 2.5 Å, and to H within 2.45, 2.2 and 2.25, and H to O within 1.3.", "film's_making": "The film is modelled by 6 cubic, periodic and stoichiometric cells of 150 atoms, with no surface and no hydrogen of their own. A learned potential cooled each from a melt, at 30 K/ps from 1,900 to 700 K, at no pressure. Most compositions were cooled more slowly, but those like this one then tend to crystallise. 2 more of this film's cells were dropped for beginning to crystallise. r²SCAN relaxed the cells to zero pressure, though a cube keeps a shear stress of about 1 GPa, and aged them: it put a vacancy (neutral, and +2) or a proton at each O, or a hydride beside each metal atom, relaxed, undid that and relaxed again, and kept any form that was over 0.04 eV lower with no O–O or metal–metal bond. A wider search can still find lower ones. A sputtered or ALD film isn't made so, and its structure may differ.", "known_errors": "An initial-state shift can have the wrong sign beside a defect: in our first 450 or so defects, r²SCAN's hole added 0.4 to 1.0 eV at a hydroxyl, and took 0.3 to 1.0 eV from a metal with trapped electrons, 0.2 ± 0.1 from a hydride's metal and 0.1 ± 0.2 from an O beside a vacancy. Beside a charged defect that was alone, with no free carriers, the shifts would be roughly 0.2 eV higher for each positive charge and lower for each negative one, which can be 100% of them, and that isn't added. The few drawn atoms leave the zero of the shifts with a hole unsure by about 0.04 eV, or 8% of a shift of 0.5 eV. In five defects' cells, a cutoff of 600 eV or four k-points moved r²SCAN's shifts by at most 0.01 eV, or 2% of their mean size. Between gases, such shifts were within about 5% of those of PySCF with all electrons, though each metal had only two or three gases. No larger cell was tried, and no second code has repeated a film.", "lab_check": "Against hydroxyls' measured O 1s shifts in eight crystalline hydroxides and oxyhydroxides, r²SCAN's were 14% (0.16 eV) off on average, mostly too small, which passes our bar of 25%. LAK's and HSE06's were 12% off. In amorphous InGaZnO₄, ZnGa₂O₄ and ZnAl₂O₄, seven separations of O 1s from a metal's line, less the same in that metal's own oxide, were 92% (0.23 eV) off in r²SCAN, which misses that bar, though the sources themselves scatter by 0.1 to 0.3 eV. The shifts of metal–metal bonds in GaSe and InSe had the right sign and were 33% too small, but are too few for a test. No shift at a vacancy or a hydride was checked.", "series": "XPS shifts: pairs of H in oxygen vacancies in amorphous In–Zn oxide (In:Zn = 1:5)", "cell": {"name": "cell 2, site 143", "atoms_with_no_defect": "In12 Zn60 O78", "side_Å": 12.24, "film's_density_g/cm³": 5.92}, "charge": "0", "hydrogen_is": "two H on metals", "metals_about_the_vacant_site_in_the_perfect_film": "InZn3", "atoms_within_4_Å_of_the_defect_or_described_below,_by_their_numbers_in_this_cell,_xyz_in_Å": "the vacant site: 0.74 0.37 -0.47; H 149: 0.00 0.00 0.00; H 150: 1.76 0.19 -1.16; Zn 68: 2.55 1.15 -2.13; Zn 14: 0.05 -1.38 -1.01; Zn 50: 3.13 -0.73 -0.49; In 6: -1.20 1.50 0.25; Zn 29: 1.09 0.38 1.60; O 116: 1.79 -2.22 -0.69; O 78: -0.49 2.31 -1.66; O 120: -2.46 -0.02 1.03; O 106: 0.10 -0.90 2.53; O 148: 4.46 0.56 -1.22; O 123: 0.11 2.08 1.80; O 107: 2.95 0.44 1.33; O 93: 1.98 0.64 -3.96; O 146: -1.48 -2.46 -0.26; Zn 44: -0.49 -2.50 1.45; O 147: -0.43 -1.03 -2.80; O 82: 2.91 2.97 -1.76; Zn 37: -1.03 0.87 -2.93; Zn 16: 1.08 -1.07 -4.11; Zn 23: 0.99 3.58 -1.90; In 5: -3.26 -1.27 -0.68; Zn 35: -1.86 -0.70 2.96; O 133: -2.85 0.26 -2.13; O 111: 4.23 -2.13 0.52; O 124: 4.54 -1.25 -3.46; Zn 61: 1.65 -3.60 -2.07; Zn 12: 3.80 0.26 -4.52; O 122: -2.81 2.78 -0.17", "atoms": [{"line": "O 1s of atom 124", "is": "the most changed O within 4 Å", "neighbours_(and_how_many_O_each_metal_has)": "Zn at 1.99 Å (4 O), In at 2.05 Å (5 O), In at 2.12 Å (5 O)", "from_the_defect_Å": 3.88, "in_the_perfect_film": "Zn at 2.05 Å (4 O), In at 2.09 Å (5 O), Zn at 2.09 Å (4 O), In at 2.26 Å (5 O)", "moved_from_there_Å": 0.45, "initial-state_shift_in_r²SCAN_eV": -0.27, "of_which_the_change_from_the_perfect_film_eV": -0.58, "shift_with_the_hole_eV": {"r²SCAN": -0.28, "LAK": -0.23, "HSE06": -0.26}}, {"line": "Zn 2p of atom 14", "is": "the nearest metal to an H on metal", "neighbours": "O at 1.89, 1.95 and 2.01 Å; H at 1.71 Å; nearest metal Zn at 2.75 Å", "from_the_defect_Å": 1.71, "in_the_perfect_film": "O at 1.91, 1.96, 1.97 and 2.01 Å; nearest metal Zn at 2.76 Å", "moved_from_there_Å": 0.14, "initial-state_shift_in_r²SCAN_eV": 0.52, "of_which_the_change_from_the_perfect_film_eV": 0.48, "shift_with_the_hole_eV": {"r²SCAN": 0.13, "LAK": 0.06, "HSE06": 0.14}}, {"line": "Zn 2p of atom 68", "is": "the nearest metal to an H on metal", "neighbours": "O at 1.89, 1.98 and 2.20 Å; H at 1.58 Å; nearest metal Zn at 2.56 Å", "from_the_defect_Å": 1.58, "in_the_perfect_film": "O at 1.92, 1.98, 2.06 and 2.23 Å; nearest metal Zn at 2.76 Å", "moved_from_there_Å": 0.62, "initial-state_shift_in_r²SCAN_eV": 0.71, "of_which_the_change_from_the_perfect_film_eV": 0.17, "shift_with_the_hole_eV": {"r²SCAN": 0.34, "LAK": 0.28, "HSE06": 0.34}}], "other_atoms_within_4_Å": {"columns": "the atom (and its neighbours), its distance from the defect in Å, its initial-state shift in r²SCAN, and the change in that from the perfect film, in eV", "rows": ["Zn 50 (4 O and 1 H, was 4 O) 1.78 0.36 -0.23", "In 6 (4 O and 1 H, was 5 O) 1.94 0.28 0.15", "Zn 29 (3 O and 1 H, was 4 O) 1.98 0.57 0.84", "O 116 (Zn4) 2.45 0.11 -0.26", "O 78 (InZn3) 2.59 0.28 0.20", "O 120 (In3Zn) 2.66 -0.12 -0.12", "O 106 (Zn4) 2.68 -0.37 0.03", "O 148 (InZn3) 2.73 0.12 -0.12", "O 123 (InZn3) 2.75 0.17 0.28", "O 107 (InZn3) 2.78 0.45 0.54", "O 93 (Zn4) 2.85 0.29 -0.09", "O 146 (InZn3) 2.88 0.41 -0.09", "Zn 44 (4 O) 2.93 0.28 -0.01", "O 147 (Zn4) 2.96 -0.17 0.09", "O 82 (Zn4) 3.07 0.01 0.00", "Zn 37 (4 O) 3.07 0.14 -0.01", "Zn 16 (4 O) 3.28 -0.23 -0.14", "Zn 23 (4 O) 3.53 -0.16 0.12", "In 5 (6 O, was 5 O) 3.56 0.49 -0.09", "Zn 35 (5 O) 3.56 -0.49 -0.07", "O 133 (InZn3) 3.57 0.31 -0.05", "O 111 (InZn3) 3.79 0.52 -0.03", "Zn 61 (4 O) 3.90 0.29 -0.12", "Zn 12 (4 O) 3.93 -0.09 -0.19", "O 122 (InZn3) 3.96 0.24 0.10"]}, "initial-state_shifts_in_r²SCAN_of_the_cell's_77_O": {"mean_change_from_the_perfect_film_of_the_15_within_4_Å_eV": -0.01, "greatest_eV": {"here": 0.73, "at_the_same_sites_in_the_perfect_film": 0.79}, "number_over_+0.8_eV": {"here": 0, "at_the_same_sites_in_the_perfect_film": 0}}, "mean_seconds_for_one_hole_on_16_vCPUs,_with_the_last_two_starting_from_r²SCAN's_orbitals": {"the start in PBEsol": 168, "r²SCAN": 276, "LAK": 331, "HSE06": 1874}, "run_times": ["r²SCAN ground state, with core levels and field gradients, in VASP, 2 runs (150 to 151 atoms): 463 to 532 s each on 16 vCPUs (AMD EPYC, Intel Xeon).", "single points with a core hole in r²SCAN, then LAK, then HSE06, in VASP, 3 runs (151 atoms): 2,048 to 3,083 s each on 16 vCPUs (AMD EPYC).", "LAK ground state, with core levels and field gradients, in VASP (151 atoms): 610 s on 16 vCPUs (AMD EPYC).", "HSE06 ground state, with core levels and field gradients, in VASP (151 atoms): 1,599 s on 16 vCPUs (Intel Xeon)."]}